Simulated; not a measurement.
{"formula": "UOCl2", "space_group": "Pbam", "property": "magnetic ordering temperature, exchange couplings and magnons", "method": {"name": "r²SCAN+U (U = 1 eV on uranium) fit to collinear orders' energies, with a classical Monte Carlo", "program": "The DFT code and UppASD 6.0.2", "known_error": "Our tests had too few crystals with such spins to give its error."}, "notes": ["These values belong to the calculated collinear order, which may well not be the real one, and another order would have others.", "The couplings are from the energies of collinear orders, with the relaxed crystal held. 13 runs were made, in cells of up to 96 atoms. The k-meshes have 4 to 8 points.", "The Curie–Weiss temperature is much rougher than an ordering temperature, and can have the wrong sign where couplings compete.", "With the same couplings, quantum spins S would have mean-field and Curie–Weiss temperatures (S + 1)/S times as large as these classical ones.", "With a U the couplings and magnons may still be too strong. Classical spins order too low, which can hide that in the temperature.", "An element's sites are numbered as they come in the structure.", "The remaining notes are on the crystal's structure and ground state.", "The ground state's moments on uranium are the spins alone, without the orbital moments that spin–orbit coupling brings. The real moments on uranium, and their order, may be quite different, or they may vanish.", "In our tests on UO₂, CeO₂ and CeF₃, the gap in r²SCAN+U was about 1 to 3 eV too narrow (against the measured gaps in Chen and Kaltsoyannis, J. Phys. Chem. C 126, 11426, 2022; Lukens et al., Chemical Science, 2023; and Itoh et al., Journal of Luminescence, 2009).", "r²SCAN+U can choose the wrong magnetic order, or give one to a crystal that really has none."], "caution": "The crystal's structure or ground state is in some doubt; see the notes after the results.", "values": {"curie_temperature_K": null}, "structure": {"cell": {"a": 15.329, "b": 18.044, "c": 4.005}, "sites": [["U", "4g", 0.1683, 0.2487, 0], ["U", "4g", 0.2237, 0.4691, 0], ["U", "4h", 0.1534, 0.8304, 0.5], ["O", "4g", 0.2368, 0.8459, 0], ["O", "4h", 0.2213, 0.259, 0.5], ["O", "4h", 0.2244, 0.9381, 0.5], ["Cl", "4g", 0.0686, 0.9165, 0], ["Cl", "4g", 0.0757, 0.3804, 0], ["Cl", "4g", 0.1346, 0.7151, 0], ["Cl", "4g", 0.1745, 0.0957, 0], ["Cl", "4h", 0.0334, 0.2152, 0.5], ["Cl", "4h", 0.1285, 0.5423, 0.5]], "relaxed_in": "r²SCAN+U (U = 1 eV on uranium)", "starting_structure": "a measured one from the Crystallography Open Database"}, "ground_state": {"method": "r²SCAN+U", "program": "dft", "energy_above_hull_meV_per_atom": 0, "magnetic_order": "ferromagnetic", "kind_of_order_is_decided_in_this_method": false}, "notes_on_the_results": {"notes": ["Because of the f moments of U, none of the figures below is given as a value.", "They are fitted to E = −Σ J e·e over pairs of unit vectors, so a positive J favours parallel spins. There are 8 couplings, out to 5.5 Å, which take in those of longer bonds. The fit misses the energies by 0.01 meV per spin, where those energies span 3.8 meV per spin. The spins are U1 2.0, U2 2.0 and U3 2.0 μB, by the orders' net moments. Spin–orbit coupling is left out, and the functional describes the f moments of U badly, so what follows may be far from the truth.", "The chief couplings in meV, each with the first atom's number of such neighbours: U1–U3 +1.45 (2 at 3.69 Å), +0.29 (2 at 5.51 Å); U2–U3 +1.01 (2 at 3.72 Å); U1–U1 +0.89 (2 at 4.00 Å); U2–U2 +0.99 (2 at 4.00 Å); U3–U3 +0.40 (2 at 4.00 Å); U1–U2 +0.72 (1 at 4.07 Å), +0.48 (1 at 5.31 Å).", "All of one atom's couplings add up to: U1 +6.46, U2 +5.19, U3 +6.29 meV.", "In the model this order is stable against every small turn, so no spiral, canting or other order lies lower.", "In a classical Monte Carlo (UppASD) it orders at 14 K, against 23 K in mean field. The Curie–Weiss temperature is +23 K for these classical spins.", "Magnons, by UppASD's linear spin-wave theory without anisotropy: their band is 9.1 meV wide, and the stiffness D of ħω = Dq² is 13 meV Å², the geometric mean of three principal values that run from 9.6 to 19. That is an exchange stiffness A of 0.11 pJ/m.", "The remaining notes are on the crystal's structure and ground state.", "The magnetic order is undecided, since the lowest states are too close to rank with confidence."]}, "run_times": {"this_property": ["r²SCAN+U single point, 13 runs (spin-polarised): from 1.8 min (48 atoms, 8 k-points) to 15 min (96 atoms, 4 k-points) on 16 vCPUs (AMD EPYC), summing to 73 min.", "UppASD, classical Heisenberg Monte Carlo temperature scan with the model's ground state and spin waves (12 spins and 44 couplings per cell, supercells of some thousands of spins): 33 s on 16 vCPUs (AMD EPYC).", "Together these used 20 vCPU-hours."]}}